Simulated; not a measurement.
{"formula": "SrFeO2Br", "space_group": "C2/m", "property": "orbital make-up of the electronic states", "method": {"name": "r²SCAN+U (U = 2.5 eV on Fe), with Löwdin's projections of the states", "program": "our DFT code", "known_error": "In our tests on eleven compounds of Cr to Ni, VASP's U, which acts on other orbitals than our DFT code's, gave the d states 1 to 9 points more of the valence edge, in one made the lowest empty state another band's, and moved the d states' centre up by up to 0.4 eV and the anion's p down by up to 0.6 in the five where those were compared, while another choice of orbitals often changes a share by 10 to 60% of itself."}, "notes": ["Our DFT code projects the states on free atoms' orbitals, made orthogonal by Löwdin's method, and our own script averages over energy, so counts and shares are approximate.", "A shell's centre is the mean energy of the middle 80% of its filled states, over all its element's atoms, and its marks are the means around their 10% and 90% points. Its count includes its share of the bonds, so a formally empty shell has one too.", "What a shell has below the lowest energy that is counted, as in the 2s bands of N, O and F, is left out, so its count can be short.", "Energies are from the valence-band top, and states are counted down to −12 eV. A shell may have gaps between its marks, so its centre is a mean and needn't be a level. Weight in a distant band can pull a mark far out, and the centre too.", "The U lowers the filled states of the shell that it acts on and raises the empty ones, so these figures depend on its size.", "The shares of the highest filled and the lowest empty state are means over any states that are degenerate with them. Those within 0.3 eV can differ, since a flatter band nearby can outweigh that state.", "The rest of the states lies in shells that aren't named, such as most elements' outer s, or in no orbital, as between the atoms. Most metals' empty p shells aren't projected on, so their neighbours' counts and shares take in part of that weight.", "The empty d shell of Sr is projected on for the shares, and not for the counts.", "The d shell of Sr is wide enough to take in part of the neighbours' states, so its weight in the filled states can be too high.", "These states are calculated without spin–orbit coupling, which would split Br 4p.", "The remaining notes are on the crystal's structure and ground state.", "In our tests on oxides, the gap in r²SCAN with a U missed measured ones by 0.5 eV on average, and was about as often too wide as too narrow.", "r²SCAN+U can choose the wrong magnetic order, or give one to a crystal that really has none."], "caution": "The crystal's structure or ground state is in some doubt; see the notes after the results.", "values": {"filled_shells": {"Fe 3d": {"electrons_per_atom": 5.7, "centre_eV": -5.46, "lower_mark_eV": -6.6, "upper_mark_eV": -1.6}, "O 2p": {"electrons_per_atom": 5.2, "centre_eV": -2.36, "lower_mark_eV": -4.9, "upper_mark_eV": -0.7}, "Br 4p": {"electrons_per_atom": 5.7, "centre_eV": -1.9, "lower_mark_eV": -2.8, "upper_mark_eV": -1.1}}, "shares_within_0.3_eV_of_the_valence_band_top_percent": {"O 2p": 73, "Fe 3d": 22, "Sr 4d": 1, "Br 4p": 1, "the rest": 3}, "shares_within_0.3_eV_of_the_conduction_band_bottom_percent": {"Fe 3d": 87, "O 2p": 9, "Sr 4d": 1, "the rest": 2}, "shares_of_the_highest_filled_state_percent": {"O 2p": 73, "Fe 3d": 22, "Sr 4d": 1, "Br 4p": 1, "the rest": 3}, "shares_of_the_lowest_empty_state_percent": {"Fe 3d": 89, "O 2p": 6, "Sr 4d": 2, "Br 4p": 1, "the rest": 3}}, "structure": {"cell": {"a": 10.238, "b": 3.959, "c": 9.675, "beta": 102.49}, "sites": [["Sr", "4i", 0.1024, 0, 0.2764], ["Fe", "4i", 0.3622, 0, 0.9996], ["O", "4i", 0.183, 0, 0.0432], ["O", "4i", 0.4783, 0, 0.8573], ["Br", "4i", 0.1629, 0, 0.6241]], "relaxed_in": "r²SCAN+U (U = 2.5 eV on Fe)", "starting_structure": "a calculated one, made by putting other elements into a structure from the Materials Project or the Crystallography Open Database and relaxing it with the learned potential PET-OMat"}, "ground_state": {"method": "r²SCAN+U", "program": "our DFT code", "energy_above_hull_meV_per_atom": 19, "magnetic_order": "antiferromagnetic"}, "notes_on_the_results": {"notes": ["The remaining notes are on the crystal's structure and ground state.", "In its magnetic order, a distortion shifts atoms by up to 0.01 Å, which is averaged out in the structure that is given."]}, "run_times": {"this_property": ["Our DFT code, r²SCAN+U single point with density of states, 2 runs (20 atoms, 60 k-points, 528-point k-mesh for the density of states, spin-polarised): 2.4 to 7.7 min each on 16 vCPUs (Intel Xeon).", "Of these, the runs added for the analysis of the shells (methods run: r²SCAN+U) used 39 vCPU-minutes.", "Of these, the runs added for the analysis of the band edges (methods run: r²SCAN+U) used 2.0 vCPU-hours.", "A calculation may also rest on runs that weren't added for it."]}}